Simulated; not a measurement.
{"formula": "La3Zn2Si3", "space_group": "Cmcm", "property": "Bader charges", "method": {"name": "r²SCAN, with Bader's analysis of the density", "program": "our DFT code", "known_error": "In our tests on over 100 crystals, our DFT code's and VASP's mean charges of an element differed by 0.01 e in the median, and by about 0.3 e at most, in perchlorates, where our DFT code's match a calculation with all the electrons."}, "notes": ["Sites are numbered by element in the order of the structure's list, and are given only where an element's atoms differ by 0.05 e or more.", "A Bader charge is not an oxidation state: in a salt it's usually smaller, and in an alloy it also counts how the atoms share the space.", "Our own script averages the atoms' charges, and gives any maximum of the density on a bond between two like atoms of a non-metal or metalloid to those atoms.", "Electrons between the atoms, as in an electride, count as an atom's unless the density has a maximum there."], "structure": {"cell": {"a": 4.231, "b": 11.308, "c": 15.64}, "sites": [["La", "4c", 0, 0.0457, 0.25], ["La", "8f", 0, 0.3494, 0.0942], ["Zn", "8f", 0, 0.3613, 0.6167], ["Si", "4c", 0, 0.7647, 0.25], ["Si", "8f", 0, 0.0711, 0.0546]], "relaxed_in": "r²SCAN", "starting_structure": "a calculated one from the Alexandria database"}, "values": {"mean_charges_e": {"La": 1.37, "Zn": -0.46, "Si": -1.06}, "charges_of_unlike_sites_e": {"La1": 1.29, "La2": 1.41, "Si1": -1.32, "Si2": -0.93}, "mean_basin_volumes_Å3": {"La": 24.1, "Zn": 19.1, "Si": 25.5}}, "ground_state": {"method": "r²SCAN", "program": "our DFT code", "energy_above_hull_meV_per_atom": 75, "magnetic_order": "none"}, "run_times": {"this_property": ["Our DFT code, r²SCAN single point with Bader charges (16 atoms, 288 k-points): 18 s on 16 vCPUs (AMD EPYC)."]}}